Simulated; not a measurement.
{"formula": "FrOsF6", "space_group": "R-3", "property": "electric field gradients and quadrupole couplings", "method": {"name": "r²SCAN", "program": "dft", "known_error": "These runs use the DFT code's usual PAW data, as the ground state did."}, "notes": ["The gradients are for atoms at rest. Vzz is the tensor's principal value of largest size. A coupling is the size of eQVzz/h, for the isotope's tabulated quadrupole moment Q (Stone, IAEA, INDC(NDS)-0833, 2021).", "Spin–orbit coupling is left out, which can move the gradients at and beside Os. In our tests it moved some heavy elements' by next to nothing, and Bi's in Bi₂Se₃ by over half.", "We haven't compared a gradient at Fr and Os with measurement, so the known error doesn't cover it.", "The gradients are those of the magnetic state, whose order, uneven filling of the orbitals or slight distortion can give a site a gradient or an asymmetry that the structure's symmetry forbids. Where it makes a site's atoms differ, the largest is given. An NQR line leaves out the hyperfine field of that order, which would split it.", "The gradient at Os depends on how its open d shell is filled, which spin–orbit coupling, left out here, can change. In our tests on four salts of Fe with nearly degenerate d orbitals, the splittings were mostly 1.6 to 3 times too large.", "The remaining notes are on the crystal's structure and ground state.", "Nearly all the compounds of Fr from which the hull is built are copies of like elements' compounds, so a missing competing phase is likelier than usual.", "With spin–orbit coupling a gap in r²SCAN is usually too narrow, so it needn't be nearer the real one than the gap without.", "The magnetic orders were compared without spin–orbit coupling, which is strong on Os, and can change which is lowest.", "r²SCAN can choose the wrong magnetic order, or give one to a crystal that really has none."], "caution": "The crystal's structure or ground state is in some doubt; see the notes after the results.", "values": {"sites": {"Fr": {"Vzz_1e21_V_per_m2": 7.91, "asymmetry": 0.0}, "Os": {"Vzz_1e21_V_per_m2": -1.55, "asymmetry": 0.0, "Vzz_axis": "along c", "isotope": "189Os", "quadrupole_coupling_size_MHz": 32.2, "highest_NQR_line_MHz": 16.1}, "F": {"Vzz_1e21_V_per_m2": 13.7, "asymmetry": 0.06}}}, "structure": {"cell": {"a": 7.963, "c": 8.182}, "sites": [["Fr", "3a", 0, 0, 0], ["Os", "3b", 0, 0, 0.5], ["F", "18f", 0.0463, 0.2113, 0.6353]], "relaxed_in": "r²SCAN", "starting_structure": "a guess, made by putting other elements into another crystal's structure, with its cell estimated from like compounds, by learned potentials and a fit to DFT's volumes"}, "ground_state": {"method": "r²SCAN", "program": "dft", "energy_above_hull_meV_per_atom": 0, "magnetic_order": "antiferromagnetic"}, "notes_on_the_results": {"notes": ["By Löwdin's projections in the DFT code, Os's d orbitals hold 5.35 electrons, and dxy + dx²−y² − (dxz + dyz)/2 − dz² is +0.01, with z along the axis of Vzz. These counts move charge from anions to cations, so they compare only between sites with like neighbours, and to about 0.03 electron. A positive imbalance makes Vzz more positive, but uneven p orbitals, which aren't counted, often outweigh it.", "The remaining notes are on the crystal's structure and ground state.", "Without a U, the gap in r²SCAN of a compound with moments on an open d shell can be several times too narrow."]}, "run_times": {"this_property": ["r²SCAN single point with electric field gradients (16 atoms, 162 k-points, spin-polarised): 2.8 min on 4 vCPUs (Intel Xeon).", "r²SCAN single point (16 atoms, 162 k-points, spin-polarised): 10 s on 16 vCPUs (AMD EPYC).", "Together these used 14 vCPU-minutes."]}}